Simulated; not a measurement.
{"formula": "Ba7Sn(BO3)6", "space_group": "R-3", "property": "large polarons", "method": {"name": "r²SCAN, by Fröhlich's model and Feynman's solution of it, from the band masses, the Born charges and the vibrations at Γ", "program": "dft", "known_error": "In our tests on six simple semiconductors and halides, the electrons' coupling lay within 20% of the value that follows from measurements in five (listed by Devreese, arXiv:cond-mat/0004497) and was half of it in CuCl (whose measured phonon we took from memory), and holes, edges of d or f bands and compounds of Pb, Bi or Po weren't tested."}, "notes": ["Spin–orbit coupling is left out. Where an edge is made of the levels of Sn, other than s levels, it can change that carrier's mass severalfold, and the other values change with the mass.", "Masses are in electron masses, at the polar phonons' energy from each band edge, and α is the Fröhlich coupling. The model leaves out short-range forces, which can trap a carrier whatever its α.", "Here k is in the reciprocal vectors of the cell that is given.", "The remaining notes are on the crystal's structure and ground state.", "The gap in r²SCAN is typically 20 to 30% too narrow, by our tests."], "caution": "Some of these results are doubtful; see the notes after them.", "values": {"electron_frohlich_coupling": 3.59, "electron_polaron_binding_meV": 171, "electron_polaron_mass_m_e": 1.5, "hole_frohlich_coupling": 17.0, "hole_polaron_binding_meV": null, "hole_polaron_mass_m_e": null, "mean_longitudinal_polar_phonon_meV": 45}, "structure": {"cell": {"a": 13.11, "c": 9.603}, "sites": [["Ba", "3a", 0, 0, 0], ["Ba", "18f", 0.0357, 0.4665, 0.3037], ["Sn", "3b", 0, 0, 0.5], ["B", "18f", 0.0571, 0.1913, 0.2518], ["O", "18f", 0.0067, 0.2537, 0.2021], ["O", "18f", 0.0315, 0.1494, 0.3907], ["O", "18f", 0.0383, 0.866, 0.1755]], "relaxed_in": "r²SCAN", "starting_structure": "a measured one from the Crystallography Open Database"}, "ground_state": {"method": "r²SCAN", "program": "dft", "energy_above_hull_meV_per_atom": 0, "magnetic_order": "none"}, "notes_on_the_results": {"notes": ["ε∞ is 3.11 and ε₀ is 11.5, and 1/ε∞ − 1/ε₀, as a mean over directions, is 0.235. The longitudinal polar modes that screen most lie between 22 and 153 meV. One mean stands for them only roughly.", "Electrons, at Γ: the conductivity mass is 0.68, and α uses ⟨√m⟩² = 0.69. Summed over the polar modes, α is 3.59, and with a mean phonon of 45 meV the length √(ħ/2mω) is 11.1 Å. The polaron is bound by 171 meV, and its mass is 1.5.", "Holes, at a point near k = (0.27, 0.4, 0.07): the conductivity mass is 11, and α uses ⟨√m⟩² = 15. Summed over the polar modes, α is 17.01, and with a mean phonon of 45 meV the length √(ħ/2mω) is 2.3 Å. The polaron is bound by 1520 meV, and its mass is 24000. With the band's anisotropy, the coupling is taken to add to the polaron's mass as α = 18.78 would in a round band. By direction and band, the masses run from about 6.4 to 38 or more, so one mass stands for them only roughly. The polaron's binding and mass count as no value, since so strongly coupled a carrier may well trap itself and hop, which a large polaron's model doesn't describe."]}, "run_times": {"this_property": ["r²SCAN DFPT Γ-point phonons, permittivity and Born charges with their ground state (32 atoms, 3×3×3 k-mesh, further k-points of its own for the field's response): 81 s on 16 vCPUs (AMD EPYC).", "r²SCAN single point with band energies, 2 runs (32 atoms, 3×3×3 k-mesh): 18 s (bands at 77 k-points) and 67 s (bands at 393 k-points) on 16 vCPUs (AMD EPYC).", "r²SCAN single point with band energies (32 atoms, 3×3×3 k-mesh, bands at 1 k-point): 16 s on 4 vCPUs (AMD EPYC).", "Together these used 45 vCPU-minutes."]}}